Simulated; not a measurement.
{"formula": "LiTaO2", "space_group": "P6_3/mmc", "property": "point defect", "of": {"defect": "interstitial H"}, "method": {"name": "HSE06 supercell at one k-point, with the atoms held where r²SCAN left them after a search in PBEsol, and corrected for its size", "program": "VASP 6.6.1, with our DFT code for the band gap and the permittivities, and pydefect 0.10.1 for the correction", "known_error": "Hydrogen's levels were 0.09 eV from measured ones on average in eight semiconductors."}, "notes": ["Charges from +1 to −1 were calculated, in a supercell of 96 atoms whose images lie 10.0 Å apart. There, at one mean-value k-point, away from Γ, VASP relaxed twelve defect structures with PBEsol, and then, with r²SCAN, the best at each charge that the defect held. A relaxation stops, often at its first step in the second functional, once it is predicted to gain under 4 meV more in the first or 8 meV in the second, and that gain is counted. One that runs out of steps may have up to 50 meV left. The size correction (after Kumagai and Oba) uses a static permittivity of 8.7 to 16.7 by axis.", "Only its likeliest places were calculated, so a lower one may have been missed. Only the nearest neighbours are listed, so longer bonds may be left out.", "In such a compound of Ta, HSE06's gap may be too wide as well as too narrow, and the levels' depths err with it.", "The remaining notes are on the crystal's structure and ground state.", "The gap in r²SCAN is typically 20 to 30% too narrow, by our tests.", "With spin–orbit coupling a gap in r²SCAN is usually too narrow, so it needn't be nearer the real one than the gap without."], "values": {"host_band_gap_eV": 2.69, "stable_charges": [1, -1], "transition_levels": [{"charges": "+1/-1", "above_valence_band_eV": 1.81, "below_conduction_band_eV": 0.89}]}, "structure": {"cell": {"a": 2.891, "c": 10.48}, "sites": [["Li", "2a", 0, 0, 0], ["Ta", "2c", "1/3", "2/3", 0.25], ["O", "4f", "1/3", "2/3", 0.6227]], "relaxed_in": "r²SCAN", "starting_structure": "a calculated one from the Alexandria database"}, "ground_state": {"method": "r²SCAN", "program": "our DFT code", "energy_above_hull_meV_per_atom": 0, "magnetic_order": "none"}, "notes_on_the_results": {"notes": ["VASP then ran HSE06 on four of the defect's structures and on the perfect cell, with the atoms held. Those are the states that were stable in r²SCAN or might become so, and the hybrid hasn't tested any other charge. The valence-band top is the perfect cell's highest level, moved by r²SCAN's step from its k-point to the true top, and the gap of 2.7 eV is HSE06's by our DFT code. These values leave out spin–orbit coupling, which narrows the ground state's gap by 0.22 eV.", "As the Fermi level rises through the gap, the defect's charge goes from +1 to −1. (+1/−1) lies 1.81 eV above the valence-band top and 0.89 eV below the conduction-band bottom. It takes more than one electron at once (negative U), and there the charge 0 lies 0.27 eV higher.", "Counting from the valence-band top, the study from r²SCAN's energies, in the same gap, has (+1/−1) at 1.75 eV.", "At a charge of +1, it has 3 Ta at 1.75 Å. At a charge of −1, it has 3 Li at 1.76 to 1.83 Å, 1 Ta at 1.78 Å and 4 O at 2.01 to 2.11 Å."]}, "run_times": {"this_property": ["Our DFT code, r²SCAN single point (8 atoms, 192 k-points): 3 s on 4 vCPUs (Intel Xeon 6975P-C).", "Our DFT code, HSE06 single point with band energies (8 atoms, 192 k-points, bands at 3 k-points): 24 s on 16 vCPUs (AMD EPYC).", "Our DFT code, r²SCAN single point with band energies (8 atoms, 300 k-points, bands at 4 k-points): 6 s on 4 vCPUs (AMD EPYC).", "Our DFT code, r²SCAN DFPT Γ-point phonons, permittivity and Born charges with their ground state (8 atoms, 243 k-points, further k-points of its own for the field's response): 12 s on 16 vCPUs (AMD EPYC).", "pydefect, finite-size charge corrections, 28 runs: 2 to 4 s each on 4 vCPUs, summing to 80 s.", "Its runs, timed or not, include those on the perfect crystal, and the semilocal search for the defect's structures."]}}